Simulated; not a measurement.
{"material": "amorphous Fe₇₃P₁₈Hf₉", "nominal_atomic_percent": {"Fe": 73.0, "Hf": 9.0, "P": 18.0}, "how_its_cells_were_made": "The learned potential PET-OMat-S 1.0 cooled 4 melts of about 100 atoms (starting temperature 1800 to 2200 K) at 20 to 24 K/ps, with its pressure corrected to DFT's, to 45% of their starting temperature, and then to 300 K in a few ps. VASP, in r²SCAN at one k-point, with collinear spin from a ferromagnetic start, then relaxed each glass's atoms and volume at 0 K. So fast a quench leaves more disorder than a real glass has, and the composition may really crystallise or unmix.", "cell": "Number 1 of 4. One cell's values scatter about the glass's.", "atoms_in_the_cell": {"Fe": 73, "Hf": 9, "P": 18}, "structure": {"method": "A learned potential's quench, relaxed in r²SCAN by VASP.", "cubic_cell_side_angstrom": 10.836, "positions_angstrom": {"Fe": [[7.28, 6.65, 10.27], [9.31, 8.79, 0.45], [0.69, 2.86, 6.3], [6.17, 0.88, 1.69], [9.57, 6.67, 9.89], [0.73, 3.83, 3.21], [7.26, 0.32, 10.09], [3.69, 1.13, 3.62], [6.36, 9.53, 7.65], [10.0, 6.96, 5.75], [2.97, 5.52, 3.33], [6.23, 8.58, 5.22], [9.53, 2.83, 7.58], [4.16, 7.53, 2.22], [10.05, 3.01, 1.47], [3.12, 2.36, 7.71], [8.26, 4.74, 1.33], [7.86, 2.49, 0.41], [3.86, 1.79, 1.11], [10.69, 5.65, 1.08], [7.97, 7.04, 4.53], [1.32, 10.35, 5.5], [1.71, 3.74, 0.74], [2.51, 8.83, 6.8], [1.07, 0.74, 7.75], [10.35, 5.22, 7.74], [8.95, 0.43, 1.08], [4.85, 7.73, 6.86], [1.39, 7.8, 4.81], [9.6, 1.7, 9.73], [2.8, 1.12, 9.82], [0.95, 3.15, 8.86], [7.42, 4.75, 3.81], [4.75, 1.86, 5.9], [1.76, 7.79, 2.3], [8.04, 8.68, 9.14], [9.62, 3.16, 4.52], [2.13, 4.69, 7.44], [6.78, 0.07, 5.82], [3.34, 6.14, 5.8], [7.88, 6.99, 7.35], [7.77, 2.41, 2.99], [1.65, 0.85, 1.75], [0.78, 5.1, 5.3], [1.13, 1.58, 4.01], [8.28, 7.09, 1.83], [10.16, 7.86, 3.05], [0.54, 10.58, 10.36], [8.25, 0.45, 7.82], [9.43, 4.16, 9.97], [4.79, 6.6, 10.77], [4.09, 4.61, 1.34], [5.54, 2.31, 10.29], [2.53, 9.87, 3.25], [6.3, 5.47, 6.08], [5.09, 9.88, 3.29], [6.47, 4.46, 10.29], [2.5, 6.27, 0.61], [5.61, 1.04, 8.04], [5.42, 5.81, 8.36], [4.12, 9.87, 8.49], [5.56, 3.46, 8.08], [2.66, 3.43, 5.06], [5.17, 6.5, 4.27], [0.85, 7.84, 10.58], [10.76, 10.19, 3.25], [8.83, 4.93, 5.9], [8.33, 9.11, 6.29], [4.36, 10.27, 5.98], [9.57, 5.39, 3.46], [0.96, 5.49, 9.68], [7.79, 4.77, 8.18], [6.12, 5.9, 1.84]], "Hf": [[8.03, 9.99, 3.38], [10.57, 8.72, 7.92], [7.27, 2.74, 6.04], [6.36, 8.96, 0.66], [2.96, 7.18, 8.85], [3.15, 9.44, 0.55], [9.71, 0.71, 5.67], [5.07, 3.68, 3.83], [3.55, 4.17, 9.7]], "P": [[5.68, 7.92, 9.08], [7.54, 2.5, 8.86], [1.93, 9.6, 9.02], [2.79, 3.09, 2.7], [3.67, 8.31, 4.73], [0.79, 6.1, 3.23], [1.22, 6.75, 6.9], [0.7, 1.89, 10.74], [9.8, 1.34, 3.1], [4.95, 0.18, 10.47], [9.37, 10.36, 9.61], [2.59, 1.22, 5.81], [6.44, 7.93, 2.99], [0.62, 9.49, 1.38], [4.36, 4.16, 6.41], [10.22, 9.09, 5.09], [6.15, 3.48, 1.52], [6.05, 1.16, 4.04]]}}, "density": {"method": "The volume that VASP's r²SCAN gave after the learned potential's quench.", "known_error": "Against 31 measured amorphous metals it was 3% high on average, and its root-mean-square error in a change was 9%.", "g_per_cm3": 8.14}}